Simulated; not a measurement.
{"formula": "Li3TeSe3Cl", "space_group": "R3m", "property": "band gap", "method": {"name": "HSE06, without phonons or spin–orbit coupling, but for the values that name the coupling", "program": "dft", "known_error": "In our tests on 150 semiconductors to which it gave 1 to 4 eV, HSE06 missed the measured gap by 0.3 eV on average, and was up to about 1 eV too narrow in ionic ones."}, "notes": ["HSE06's band edges were sought on its k-mesh, at points where the ground state's bands lie at or near their edges, and where its own levels pointed to a narrower gap. So a place that symmetry doesn't fix is usually taken from those bands, and is only rough.", "The change that spin–orbit coupling makes to the gap is from HSE06 made self-consistent with it.", "Coordinates of k are in the reciprocal axes of the conventional cell."], "values": {"band_gap_eV": 2.57, "gap_type": "indirect", "valence_top_at": "zone-boundary point k = (0, 0, 1.5)", "conduction_bottom_at": "near k = (0, 0, 0.79)", "least_direct_gap_eV": 2.75, "least_direct_gap_at": "near k = (0, 0, 1)", "band_gap_with_spin_orbit_eV": 2.54, "least_direct_gap_with_spin_orbit_eV": 2.72}, "structure": {"cell": {"a": 7.832, "c": 11.418}, "sites": [["Li", "9b", 0.1683, 0.8317, 0], ["Te", "3a", 0, 0, 0.6579], ["Se", "9b", 0.1678, 0.8322, 0.2263], ["Cl", "3a", 0, 0, 0.9906]], "relaxed_in": "r²SCAN+rVV10", "starting_structure": "a calculated one, made by putting other elements into a structure from the Materials Project or the Crystallography Open Database and relaxing it with the learned potential PET-OMat"}, "ground_state": {"method": "r²SCAN+rVV10", "program": "dft", "energy_above_hull_meV_per_atom": 47, "band_gap_eV": 1.95, "band_gap_with_spin_orbit_eV": 1.92, "magnetic_order": "none"}, "run_times": {"this_property": ["HSE06 single point with band energies, 2 runs (8 atoms): 9 s (3×3×3 k-mesh, bands at 2 k-points) and 21 s (50 k-points, bands at 5 k-points) on 16 vCPUs.", "HSE06+SOC single point with band energies (8 atoms, 3×3×3 k-mesh, bands at 2 k-points): 2.0 min on 16 vCPUs (AMD EPYC).", "Together these used 40 vCPU-minutes."]}}